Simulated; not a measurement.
{"formula": "MgV2O2F8", "space_group": "C2/m", "property": "one free layer's structure and bands, and the energy to peel it off the crystal", "method": {"name": "r²SCAN+rVV10, with HSE06 for the gap that is marked so", "program": "dft", "known_error": "In our tests its exfoliation energies lay within the wide scatter of measurements for three crystals and 35% under the one measurement for a fourth, the gaps of 11 monolayers were on average a fifth narrower than tunnelling spectra give on a substrate (which itself narrows them), and the ionisation energies of three dichalcogenides were within 0.15 eV of the usual values on a substrate, so that with the narrow gaps their affinities came out 0.4 to 0.6 eV too large, while wide-gap BN's ionisation energy was 1.5 eV too small. Those tests were all without HSE06."}, "notes": ["The layer's values leave out spin–orbit coupling.", "The shortest contact between the crystal's layers is O–F.", "The layer was relaxed with about 14 Å of vacuum between its images, keeping its symmetry, and wasn't tested for distortions or unstable vibrations. Its cell is converged to about 0.3% by its stress, with any steps made between relaxations in fixed cells.", "The space group and the ground state are the bulk crystal's, as are the sizes of the errors in the later notes, though their warnings about the method hold for the layer too.", "The remaining notes are on the crystal's structure and ground state.", "In our tests on thirteen oxides of pentavalent V, the gap in r²SCAN was from 13% narrower than the measured one to 30% wider, and more often wider."], "caution": "Some of these results are doubtful; see the notes after them.", "structure": {"free_layer": {"layer_group_in_its_standard_setting": "c2/m11", "cell": {"a": 5.29, "b": 5.29, "gamma": 105.58}, "columns": ["element", "x", "y", "height_Å"], "atoms": [["Mg", 0.0, 0.0, 0.0], ["V", 0.4015, 0.5985, -1.476], ["V", 0.5985, 0.4015, 1.476], ["O", 0.417, 0.583, -3.018], ["O", 0.583, 0.417, 3.018], ["F", 0.1864, 0.8136, -1.211], ["F", 0.1177, 0.3194, -1.112], ["F", 0.6806, 0.8823, -1.112], ["F", 0.6045, 0.3956, -0.907], ["F", 0.3956, 0.6045, 0.907], ["F", 0.3194, 0.1177, 1.112], ["F", 0.8823, 0.6806, 1.112], ["F", 0.8136, 0.1864, 1.211]], "relaxed_in": "r²SCAN+rVV10"}, "bulk_crystal": {"cell": {"a": 8.445, "b": 6.393, "c": 7.465, "beta": 117.15}, "sites": [["Mg", "2a", 0, 0, 0], ["V", "4i", 0.3114, 0, 0.7783], ["O", "4i", 0.2315, 0, 0.5455], ["F", "4i", 0.1139, 0, 0.8197], ["F", "4i", 0.452, 0, 0.138], ["F", "8j", 0.1686, 0.2191, 0.1657]], "relaxed_in": "r²SCAN+rVV10", "starting_structure": "a guess, made by putting other elements into another crystal's structure, and relaxing or resizing it with learned potentials"}}, "values": {"exfoliation_energy_meV_per_Å2": 10.2, "exfoliation_energy_meV_per_atom": 21, "layer_band_gap_eV": 3.83, "layer_gap_is_direct": true, "layer_valence_top_at": "Γ", "layer_conduction_bottom_at": "Γ", "layer_band_gap_hse06_eV": 5.49, "layer_ionisation_energy_eV": 10.23, "layer_electron_affinity_eV": 6.4, "layer_magnetic_order": "none", "layer_thickness_between_outermost_nuclei_Å": 6.04, "layer_strain_when_freed_percent": {"least": -0.2, "greatest": 0.1}, "layer_spacing_in_the_crystal_Å": 6.64, "shortest_contact_between_layers_Å": 2.95}, "ground_state": {"method": "r²SCAN+rVV10", "program": "dft", "energy_above_hull_meV_per_atom": 0, "magnetic_order": "none"}, "notes_on_the_results": {"notes": ["Where the edges lie is less sure than the gap, since other valleys may come close.", "In HSE06, by the DFT code, at the same positions and without spin–orbit coupling, the layer's gap is 5.49 eV, direct or nearly so. The crystal's gap in HSE06 is 5.42 eV."]}, "run_times": {"this_property": ["r²SCAN+rVV10 single point, 6 runs (13 atoms): from 11 s (25 k-points, cell with vacuum) to 18 s (100 k-points) on 4 vCPUs (AMD EPYC), summing to 86 s.", "r²SCAN+rVV10 single point, 2 runs (13 atoms, 100 k-points): 7 s each on 16 vCPUs (AMD EPYC).", "r²SCAN+rVV10 relaxation in a fixed cell, 4 runs (13 atoms, 25 k-points, cell with vacuum): from 7 s (4 steps) to 10 s (5 steps) on 16 vCPUs (AMD EPYC), summing to 34 s.", "r²SCAN+rVV10 single point with band energies, 2 runs (13 atoms, 25 k-points, cell with vacuum): 12 s (bands at 54 k-points) and 12 s (bands at 36 k-points) on 16 vCPUs (AMD EPYC).", "HSE06 single point with band energies, 2 runs (13 atoms): 14 s (32 k-points, bands at 2 k-points) and 19 s (15 k-points, bands at 3 k-points, cell with vacuum) on 16 vCPUs (AMD EPYC).", "Together these used 34 vCPU-minutes."]}}